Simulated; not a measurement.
{"formula": "TlHPO3", "space_group": "P2_1/c", "property": "Seebeck coefficient against doping and temperature", "of": {"carriers": "holes"}, "method": {"name": "Boltzmann equation at a constant relaxation time, on HSE06's bands with spin–orbit coupling, as our own script fitted them to its levels and r²SCAN's", "program": "The DFT code and BoltzTraP2 26.3.1", "known_error": "In our only tests with gaps over 1 eV in r²SCAN, on three oxides and TiCoSb, whose gaps reach 2.2 eV, it fell short of all 14 measured coefficients, typically by a third. Our checks add no k-points between the lines that a note describes, so a value can occasionally be off by several times what they show, above all where many bands cross near an edge, as in a supercell."}, "notes": ["Each mass is that of one parabolic band with as many holes and the same conductivity or Seebeck coefficient.", "The values without an axis are for grains of all orientations side by side. In so low a symmetry the axes are the conductivity's principal ones, which are found anew at each doping and temperature.", "While one sign of carrier conducts, the coefficient depends on how the relaxation time changes with energy, and not on its length. The second set of values has scattering in proportion to the density of states, which in doped crystals missed measurements by more, nearly always falling short, and sometimes had the wrong sign.", "The highest power factor is sought among the dopings of 10¹⁷ to 10²¹ per cm³ that give the coefficient the carriers' own sign, and leave the Fermi level within 0.5 eV of the gap.", "Doping only moves the Fermi level in the static crystal's bands, which is crude at 10²¹ per cm³. Phonon drag and polarons are left out, and whether the crystal can be so doped or so heated isn't calculated.", "The remaining notes are on the crystal's structure and ground state.", "The gap in r²SCAN is typically 20 to 30% too narrow, by our tests.", "With spin–orbit coupling a gap in r²SCAN is usually too narrow, so it needn't be nearer the real one than the gap without."], "structure": {"cell": {"a": 5.602, "b": 8.443, "c": 7.788, "beta": 95.3}, "sites": [["Tl", "4e", 0.0299, 0.2428, 0.0932], ["H", "4e", 0.4506, 0.6466, 0.693], ["P", "4e", 0.4789, 0.5508, 0.127], ["O", "4e", 0.2184, 0.5407, 0.1604], ["O", "4e", 0.3578, 0.5553, 0.741], ["O", "4e", 0.4075, 0.2146, 0.3706]], "relaxed_in": "r²SCAN", "starting_structure": "a calculated one from the Materials Project"}, "values": {"net_doping_per_cm3": [1e+18, 1e+19, 1e+20, 1e+21], "seebeck_coefficient_microvolt_per_K": {"300 K": [622, 424, 230, 70], "600 K": [700, 501, 304, 118], "900 K": [738, 540, 342, 147]}, "seebeck_coefficient_with_scattering_by_density_of_states_microvolt_per_K": {"300 K": [593, 395, 206, 51], "600 K": [670, 472, 276, 91], "900 K": [708, 509, 312, 118]}, "seebeck_coefficient_by_axis_microvolt_per_K": {"best conducting": {"300 K": [619, 421, 227, 72], "600 K": [702, 504, 308, 123], "900 K": [745, 546, 348, 154]}, "second": {"300 K": [628, 430, 233, 53], "600 K": [684, 486, 287, 95], "900 K": [714, 515, 317, 120]}, "third": {"300 K": [620, 422, 233, 91], "600 K": [721, 523, 327, 141], "900 K": [759, 560, 362, 162]}}, "conductivity_over_relaxation_time_1e18_per_ohm_m_s": {"300 K": [0.016, 0.16, 1.6, 16], "600 K": [0.015, 0.15, 1.5, 15], "900 K": [0.015, 0.15, 1.5, 14]}, "conductivity_over_relaxation_time_by_axis_1e18_per_ohm_m_s": {"best conducting": {"300 K": [0.024, 0.24, 2.3, 24], "600 K": [0.023, 0.23, 2.3, 23], "900 K": [0.023, 0.23, 2.3, 22]}, "second": {"300 K": [0.016, 0.16, 1.6, 14], "600 K": [0.016, 0.16, 1.5, 13], "900 K": [0.013, 0.13, 1.3, 11]}, "third": {"300 K": [0.0073, 0.073, 0.71, 8.4], "600 K": [0.0078, 0.078, 0.79, 9.0], "900 K": [0.0083, 0.083, 0.83, 8.8]}}, "fermi_level_below_the_valence_band_top_eV": {"300 K": [-0.12, -0.06, 0.0, 0.13], "600 K": [-0.3, -0.18, -0.06, 0.12], "900 K": [-0.49, -0.31, -0.13, 0.09]}, "conductivity_mass_in_electron_masses": {"300 K": [1.8, 1.8, 1.8, 1.8], "600 K": [1.8, 1.8, 1.8, 1.9], "900 K": [1.9, 1.9, 1.9, 2.0]}, "seebeck_mass_in_electron_masses": {"300 K": [2.7, 2.7, 2.7, 2.4], "600 K": [2.5, 2.5, 2.4, 2.2], "900 K": [2.2, 2.2, 2.2, 2.0]}, "highest_power_factor_over_relaxation_time_1e10_W_per_m_K2_s": {"300 K": 9.7, "600 K": 23, "900 K": 31}, "doping_at_that_power_factor_per_cm3": {"300 K": 3e+20, "600 K": 6e+20, "900 K": 7e+20}, "seebeck_coefficient_at_that_power_factor_microvolt_per_K": {"300 K": 146, "600 K": 159, "900 K": 172}, "gap_of_these_bands_eV": 4.28}, "ground_state": {"method": "r²SCAN", "program": "dft", "energy_above_hull_meV_per_atom": 39, "magnetic_order": "none"}, "notes_on_the_results": {"notes": ["The bands are r²SCAN's, corrected by a fit to HSE06's own levels at 36 k-points. Near the edges the fit misses a point that is left out of it by about 2 meV, on average.", "The bands have a gap of 4.28 eV, against a gap of 3.55 eV in r²SCAN with spin–orbit coupling.", "Within 0.3 eV of their top, the valence bands have maxima at a point near k = (0, 0.29, 0) (2 valleys) and at the zone-boundary point k = (0, 0, 0.5) (one valley, 0.16 eV lower). Here k is in the reciprocal axes of the conventional cell. Valleys with a barrier of under 15 meV between them count as one. Where two bands cross, the interpolation can make the crossing look like a valley.", "The sums count the calculated bands' states within 1.2 eV of the band edges, with BoltzTraP2's limit on the Fermi function's argument (fd._FD_XMAX) set to 60. For the second set, our script finds the mean squared velocity at each energy in bins of 0.005 meV, on up to eight randomly shifted k-meshes.", "BoltzTraP2 interpolated the bands from 650 k-points that symmetry leaves distinct, and misses further points near the edges by about 1 meV. The crystal's lattice planes lie up to 8.4 Å apart, so each k-point near a band edge was put on a line of 16 across the zone, at right angles to those planes. As a check, the sums were repeated with lines of half as many, and with a Fourier series that is smoother from one line to the next, each time with other random shifts. That changes the given tables of Seebeck coefficients and conductivities by 4% or less, with a coefficient's size taken as at least 86 μV/K and at most 500."]}, "run_times": {"this_property": ["r²SCAN+SOC single point with band energies, 7 runs (24 atoms, 24 k-points): from 13 s (bands at 16 k-points) to 86 s (bands at 91 k-points) on 16 vCPUs, summing to 4.5 min.", "Gaussian-process model of a hybrid's correction to the bands, 3 runs: 2 s each on 4 vCPUs (AMD EPYC), summing to 6 s.", "HSE06+SOC single point with band energies, 2 runs (24 atoms, 12 k-points, light settings): 1.8 min (bands at 12 k-points) and 3.4 min (bands at 18 k-points) on 32 vCPUs (Intel Xeon).", "r²SCAN+SOC single point with band energies, 4 runs (24 atoms, 24 k-points): from 50 s (bands at 81 k-points) to 1.9 min (bands at 82 k-points) on 16 vCPUs (Intel Xeon), summing to 5.2 min.", "BoltzTraP2, band interpolation and Boltzmann transport, 3 runs (24 atoms, 10 bands): from 18 s to 19 s (both of those: 650 irreducible k-points) on 4 vCPUs (AMD EPYC), summing to 55 s.", "BoltzTraP2, band interpolation and search for valleys (24 atoms, 10 bands, 329 irreducible k-points): 4 s on 4 vCPUs (AMD EPYC).", "Together these used 5.4 vCPU-hours."]}}